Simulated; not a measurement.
{"formula": "InTi3N2", "space_group": "P6_3/mmc", "property": "relaxed structure and formation energy", "method": {"name": "r²SCAN", "program": "dft", "known_error": "On compounds other than oxides and halides in our tests, it missed measured formation enthalpies by 0.06 eV per atom and volumes by 1.6% on average. Its competing phases and elements may have used one too. Put on one zero, their energies agreed within 0.13 meV per atom in nine of ten, but about one magnetic run in fifty ended in another state."}, "notes": ["A learned potential took the relaxation's first steps, and DFT finished it. No distortion of lower symmetry was looked for, except any that an order of spins or orbitals brings, so the crystal may be unstable against one.", "The hull is built from a list of measured and predicted phases of these elements, in the same method. Most of those were relaxed by a learned potential and then loosely by DFT, which in a few left the potential's cell as it was.", "In our tests the cohesive energies of 22 transition metals missed by 0.4 eV per atom on average, and a compound carries its elements' errors in proportion.", "The states at the Fermi level are averaged over about 0.1 eV.", "A label such as Ti1 counts that element's sites, in the structure's order.", "Our list of phases has no other structure of this formula, so none was compared."], "values": {"formation_energy_eV_per_atom": -1.445, "energy_above_hull_meV_per_atom": 19, "cohesive_energy_eV_per_atom": 5.78, "band_gap_eV": 0.0, "states_at_fermi_level_per_eV_per_atom": 0.54, "unenhanced_sommerfeld_coefficient_mJ_per_K2_per_mol_of_atoms": 1.28, "density_g_per_cm3": 6.25, "volume_Å3_per_atom": 12.67, "magnetic_order": "none", "dimensions_of_bonding": 3, "is_polar": false, "nearest_neighbours_Å": {"Ti–N": 2.06, "In–Ti": 2.98}, "neighbours": {"In": "6 Ti at 2.98 Å and 6 In at 3.05 Å [anticuboctahedron]", "Ti1": "6 N at 2.16 Å and 12 Ti (6 at 2.90 and 6 at 3.05 Å) [TiN₆ octahedron]", "Ti2": "3 N at 2.06 Å, 9 Ti (3 at 2.90 and 6 at 3.05 Å) and 3 In at 2.98 Å", "N": "6 Ti (3 at 2.06 and 3 at 2.16 Å) [NTi₆ octahedron, angles 87 to 96°]"}, "lowest_mixture_of_other_formulas": [{"formula": "InTi4N3", "space_group": "P6_3/mmc", "share_of_atoms": 0.667, "formation_energy_eV_per_atom": -1.591, "structure_is_by_analogy": true}, {"formula": "Ti2InN", "space_group": "P6_3/mmc", "share_of_atoms": 0.333, "formation_energy_eV_per_atom": -1.21, "structure_is_from": "the Materials Project"}], "energy_above_that_mixture_meV_per_atom": 19}, "structure": {"cell": {"a": 3.054, "c": 18.824}, "sites": [["In", "2b", 0, 0, 0.25], ["Ti", "2a", 0, 0, 0], ["Ti", "4f", "1/3", "2/3", 0.1225], ["N", "4f", "1/3", "2/3", 0.5659]], "relaxed_in": "r²SCAN", "before_relaxation": {"source": "a calculated one from the Open Quantum Materials Database", "space_group": "P6_3/mmc", "cell": {"a": 3.067, "c": 18.789}, "sites": [["In", "2b", 0, 0, 0.25], ["Ti", "2a", 0, 0, 0], ["Ti", "4f", "1/3", "2/3", 0.1224], ["N", "4f", "1/3", "2/3", 0.5662]]}}, "notes_on_the_results": {"notes": ["The formation energy is relative to tetragonal In, ω-Ti (lower in r²SCAN than its usual form) and N₂ molecules.", "The relaxed crystal is itself among the listed phases, one from OQMD.", "No lower state came from starting with parallel or opposed spins."]}, "run_times": {"relaxation_and_ground_state": ["The learned potential PET-MAD, first guess at the structure, which DFT may not use (12 atoms): 13 s on 4 vCPUs (Intel Xeon).", "r²SCAN single point, 7 runs (12 atoms): from 4 s (288 k-points, light settings) to 38 s (288 k-points, spin-polarised, light settings) on 4 vCPUs, summing to 98 s.", "r²SCAN single point, 3 runs: from 8 s (12 atoms, 768 k-points) to 40 s (24 atoms, 144 k-points, spin-polarised, light settings) on 16 vCPUs, summing to 61 s.", "r²SCAN single point (12 atoms, 288 k-points, spin-polarised, light settings): 3 s on one H100 GPU.", "r²SCAN relaxation, 2 runs (12 atoms, 6 steps): 20 s (288 k-points) and 32 s (768 k-points) on 4 vCPUs (Intel Xeon).", "r²SCAN single point with band energies (12 atoms, 507 k-points, bands at 153 k-points): 31 s on 4 vCPUs (Intel Xeon Platinum 8259CL).", "Together these used 29 vCPU-minutes and 3 s of an H100."]}}